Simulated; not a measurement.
{"fragment": "SiH2Cl2", "formula": "SiH2Cl2", "covered_by": "acac*, 5 in the cell, or 3.4 a nm²", "abbreviations": {"acac": "acetylacetonate, C5H7O2"}, "face": "CoSi₂(111)", "about": "Part of a network of reactions for the thermal atomic layer deposition of CoSi2 on itself. The slab was cut from the crystal at rev-vdW-DF2's lattice (a = 5.349 Å), and is 10.7 Å thick, with its lowest 50% of atoms held and Si outermost. In rev-vdW-DF2 it had the lowest surface energy of 18 endings of 9 low-index faces that aren't polar, each in its smallest cell, at chemical potentials midway between those of the film's equilibria with its two neighbouring solids. In rev-vdW-DF2's tests of this slab with Cl, CO and an adatom, a finer k-mesh than the energies' moved an energy of adsorption by up to 0.02 eV (1.6%), a wider cell (where the site was the same) by 0.01 eV (1.2%), and more held layers by 0.09 eV (7.5%), where the percentages are of those energies' mean size.", "method": "Plane-wave PAW DFT in our DFT code. rev-vdW-DF2 made the structures and vibrations, from starts that learned potentials proposed, and r²SCAN+rVV10, optB88-vdW and RPBE are single points on those structures. optB88-vdW is close kin to rev-vdW-DF2, so their agreement shows little. RPBE has no dispersion, so it binds large fragments too weakly, to the slab and to each other. A star marks what is adsorbed. Energies are electronic, with no zero-point energy unless they say so. PET-MAD ran with D3 dispersion. The slab is Co48Si96, with its lowest 72 atoms held, in a cell of 1.49 nm² by 32.5 Å, with a dipole correction. Its k-mesh is 2×2 shifted for structures and 3×3 shifted for energies, which are extrapolated from a Gaussian smearing of 0.2 eV. Each energy had a search for lower electronic states. rev-vdW-DF2's also tested for a magnet, and the other methods have spin only where it found one. In a bond or a structure the slab's atoms are marked (s) and the layer's (l), and z is from the slab's highest atom under the layer alone. Atoms count as bonded within 1.22 times the sum of their covalent radii plus 0.1 Å, and hollows of different stacking aren't told apart. Wavenumbers are with the slab held still, so by the reduced mass the stretch of a bond to one of its atoms is too low, by up to about half where that atom is much the lighter. The layer is held still too, so the stretch of a heavy atom's bond to one of its light atoms can be several times too low. The layer's copies are spectators, and whatever the equation names is added to them. Every structure has that same count, which stay whole on the slab but are arranged anew, and its energy is taken against the layer alone, as its own search arranged it, which needn't be the lowest way. What is added can squeeze the spectators into the rest of a small cell, which can cost more than on a wide face at this coverage. Only a metal atom that is added, bare or in a complex, may bond to spectators, and not if one of its ligands is their like. Any other bond to one counts as another species, and so as another step. Whether such a layer would form, or last at a process's temperature, isn't tested here.", "the_layer_alone_in_rev-vdW-DF2": {"copies_by_their_bonds": {"O to 1 Si (×2)": 5}}, "known_errors": ["Against 9 binding energies of H, O and small molecules on Ru, Rh and Ir, derived from measurements, the mean absolute error was 0.33 eV (29% of the mean size) in rev-vdW-DF2, 0.49 (43%) in r²SCAN+rVV10, 0.33 (29%) in optB88-vdW and 0.29 (25%) in RPBE. In rev-vdW-DF2, all of them were too strong. RPBE's error is mostly that of NH₃ and two alkanes, which it binds too weakly or not at all. In rev-vdW-DF2, 7 differences between them of over 0.2 eV (0.61 on average) were 25% off, and 100% had the right sign. So rev-vdW-DF2 missed our pass mark (0.2 eV and 25%, with differences under 50% off and 85% right in sign). Trends between faces are barely tested. No measured case had a halogen, a precursor or a large ligand, or was on Mo or a compound.", "That check is of clean faces. Among spectators only two values were checked, water's binding among O on Ru and CO's barrier to burning among O on Rh (with 0.44 of a layer, against the measured 0.5), and the mean absolute error was 0.18 eV (20% of the mean size) in rev-vdW-DF2, 0.33 (37%) in r²SCAN+rVV10, 0.18 (21%) in optB88-vdW and 0.27 (30%) in RPBE. These are too few for a pass.", "A lower arrangement may exist. A fragment that is no step's reactant has seldom had such a start.", "Of 161 random states and tops on covered faces, a search twice as long from another seed found one lower by over 0.1 eV for 29 (18%), by 1.12 eV at most, and only a higher one for 25. It found one for 1 of the 2 that had none.", "In 14 random cases with no spin in the narrower cells, VASP's r²SCAN+rVV10 gave the saddles' heights over their two ends within 0.008 eV of this program's on average (1.0% of their mean size), and 0.04 eV at worst."], "search": "The learned potential PET-MAD relaxed 56 starts, and then 32 changes to the lowest. The starts brought the free molecule down onto the layer or into a hole in it, or took its poses from the clean face, so a lower form may lie behind a barrier. Some were set aside, as a spectator rose out of contact with the slab (1 start); one of the slab's atoms left its site (1 start); a spectator broke up (1 start). Another learned potential relaxed the lowest again. DFT relaxed 5 of the proposed structures. The given state is from one that was taken from the path of a step.", "reaction": "SiH2Cl2(g) → SiH2Cl2*", "its_energy_eV": {"covered": {"rev-vdW-DF2": -0.25, "r²SCAN+rVV10": -0.26, "optB88-vdW": -0.36, "RPBE": 0.14, "range": "0.50 eV, 198% of their mean size (0.11 eV without RPBE)", "signs": "differ, but only by RPBE's"}, "clean": {"rev-vdW-DF2": -0.35, "r²SCAN+rVV10": -0.36, "optB88-vdW": -0.44, "RPBE": 0.18}}, "rise_from_the_clean_face_eV": {"rev-vdW-DF2": 0.1, "r²SCAN+rVV10": 0.11, "optB88-vdW": 0.08, "RPBE": -0.04, "range": "0.15 eV, of values near zero (0.03 eV without RPBE)", "signs": "differ, but only by RPBE's"}, "in_rev-vdW-DF2": {"bonded": "it lies clear of the slab", "bonded_on_the_clean_face": "no bond to the slab", "bonds_to_the_slab_Å": "none, and the nearest contact is 6.19 Å", "own_bonds_Å": {"Cl1–Si2": 2.06, "Si2–H3": 1.48, "Si2–H4": 1.48, "Si2–Cl5": 2.06}, "bader_charge_e": 0.0, "bader_charges_e": {"Cl1": -0.74, "Si2": 2.75, "H3": -0.63, "H4": -0.63, "Cl5": -0.74}, "work_function_eV": {"the_layer_alone": 2.75, "with_it": 2.68}, "wavenumbers_cm-1": "6i 17 26 34 39 63 178 500 553 574 684 836 921 2196 2216", "to_the_nearest_spectators_Å": ["Cl1–H(l) 2.94", "Cl1–H(l) 3.01", "Cl1–H(l) 3.42"], "structure_Å": "Cl1 0.00 0.00 5.98; Si2 -1.73 -0.61 6.92; H3 -1.37 -1.16 8.25; H4 -2.41 -1.60 6.04; Cl5 -2.97 1.00 7.19; H(l) -1.38 -1.23 3.70; H(l) 2.39 -1.25 4.65; H(l) 2.32 1.75 4.17"}, "notes": ["Some of the clean face's values are from a cell of another width."], "doubts": ["Some of these results are doubtful; see the notes after them."], "notes_on_the_results": {"doubts": ["In rev-vdW-DF2 1 of 5 starts of SiH2Cl2* didn't stay as they were. The lowest of those bonded to a spectator, or changed or pushed off one, 0.12 eV below the given state, which may be short-lived."]}, "run_times": ["a search for a fragment's layers with the learned potential PET-MAD (270 atoms): 12,859 s on 16 vCPUs (AMD EPYC).", "anneals by molecular dynamics, and relaxations with a learned potential, and not DFT (214 atoms): 112 s on one shared H100.", "relaxations with a learned potential, and not DFT, 2 runs (214 to 219 atoms): 3 to 5 s each on one shared H100.", "rev-vdW-DF2 relaxation of a slab in our DFT code, 10 runs (214 to 219 atoms): 281 to 1,689 s each on 16 vCPUs (AMD EPYC, Intel Xeon).", "rev-vdW-DF2 single point on a slab in our DFT code, with a search for lower electronic states, 3 runs (214 to 219 atoms): 589 to 898 s each on 32 vCPUs (AMD EPYC, Intel Xeon).", "a search for a fragment's poses with the learned potential PET-MAD (149 atoms): 615 s on 16 vCPUs (AMD EPYC).", "a search for a fragment's poses among spectators with the learned potential PET-MAD (219 atoms): 2,387 s on 16 vCPUs (Intel Xeon).", "r²SCAN+rVV10 single point on a slab in our DFT code, with a search for lower electronic states, 3 runs (214 to 219 atoms): 301 to 366 s each on 32 vCPUs (AMD EPYC, Intel Xeon).", "optB88-vdW single point on a slab in our DFT code, with a search for lower electronic states, 3 runs (214 to 219 atoms): 84 to 131 s each on 32 vCPUs (AMD EPYC, Intel Xeon).", "RPBE single point on a slab in our DFT code, with a search for lower electronic states, 3 runs (214 to 219 atoms): 63 to 80 s each on 32 vCPUs (AMD EPYC, Intel Xeon).", "rev-vdW-DF2 single point on a slab in our DFT code, with a search for lower electronic states, 2 runs (214 atoms): 65 to 73 s each on 16 vCPUs (AMD EPYC).", "rev-vdW-DF2 force constants of an adsorbate by finite differences in our DFT code (219 atoms): 1,081 s on 16 vCPUs (AMD EPYC)."]}